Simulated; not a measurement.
{"material": "amorphous Al₀.₇Pr₀.₃O₁.₅ on 4H-SiC", "family": "amorphous insulators on GaN and silicon carbide", "design": {"channel": "4H-SiC", "host": "Al", "guest": "Pr", "share": 0.3, "nitrogen": 0}, "what": "one periodic stack of amorphous Al₀.₇Pr₀.₃O₁.₅ and 4H-SiC(0001), with two interfaces", "formula": "Al28Pr12C120H24O72Si120", "method": "Quenched from the melt with the learned potential PET-MAD, and partly relaxed in r²SCAN (our DFT code) with the channel's inner planes held. The barriers use this stack's line-up, HSE06 edges for the channel, and dielectric-dependent PBE0 edges for the vibrating glass. The channel is two mirrored halves, whose backs are capped with hydrogen and face each other across a gap.", "check_against_measurements": {"summary": "Barriers for holes were compared with 18 photoemission values from three groups, mostly of simple oxides on GaN. A change of insulator within one group's values was 0.63 eV off, against 1.03 eV for predicting no change, but among the metal oxides alone it was hardly better than predicting no change. Barriers for electrons failed the same check (1.6 eV off, no better than no change), and oxynitrides, the interface's own dipole and the other properties are unchecked.", "properties": {"barrier for holes": {"bar": "missed, with an error in a change of 0.63 eV, where 0.5 was allowed and predicting no change gives 1.03", "least_change_taken_as_resolved": "0.65 eV"}}, "failed": {"barrier for electrons": "an error in a change of 1.63 eV, against a bar of 0.50 and 1.60 for predicting no change"}}, "known_limit": "Against 12 measured cases on GaN and SiC, ten of this method's conduction edges were within about 0.8 eV, as often high as low. MgO's was about 3 eV too low, and that of an oxide of Al and Ti 1.5 eV too high. So a change in the barrier for electrons between insulators was no better than predicting none. Where our DFT code holds a lanthanide's 4f shell in the core, it uses pslibrary's PAW files with an added f projector. That projector was set by agreement with VASP, so a repeat in VASP isn't wholly independent.", "caveats": ["The learned potential treated Pr as La. DFT has Pr with its 4f shell in the core, so the edges leave out any 4f levels.", "By our own rule, a cell is partly crystallised if its cations' strongest Bragg peak is over half a perfect crystal's. Glassy ones have 0.15 to 0.4 of it, and some lie between.", "The hybrid's gaps of these glasses can miss those of real films by about 2 eV either way. Silica's is 9.9 eV against a measured 8.9 (Afanas'ev and Stesmans, 2000), and MgO's barriers on GaN are 2.3 eV for holes and 0.1 for electrons, against a measured 1.2 and 2.8 (Supardan and colleagues, 2019)."], "against_photoemission": "This very pair wasn't compared. In the check's Al₂O₃ on 4H-SiC, the insulator's conduction edge over the channel's valence edge is 0.82 eV below one group's measured value, and the barrier for holes is 0.71 eV above one group's measured value. This design may miss by another amount.", "quench_ps": 13.8, "partly_crystallised": false, "strongest_bragg_peak_of_the_cations": 0.208, "barriers_ev": {"electrons": 0.82, "holes": 2.44}, "r2scan_gap_at_one_k_point_ev": 3.082, "largest_force_left_ev_angstrom": 0.09, "structure_from_learned_potential": {"lattice_angstrom": [[9.228, 5.328, 0.0], [-9.228, 5.328, 0.0], [0.0, 0.0, 45.095]], "sites_fractional": [["Si", 0.9972, 0.4977, 0.6078], ["Si", 0.1644, 0.8363, 0.6078], ["Si", 0.0001, 0.9985, 0.6093], ["Si", 0.1735, 0.3327, 0.608], ["Si", 0.3343, 0.6721, 0.6092], ["Si", 0.3362, 0.1672, 0.6061], ["Si", 0.5015, 0.5022, 0.6078], ["Si", 0.6693, 0.8409, 0.6079], ["Si", 0.5019, 0.9995, 0.6083], ["Si", 0.6659, 0.3384, 0.6053], ["Si", 0.831, 0.6704, 0.6088], ["Si", 0.834, 0.1723, 0.6065], ["C", 0.1653, 0.6673, 0.5952], ["C", 0.3356, 1.0, 0.5938], ["C", 0.1667, 0.1639, 0.594], ["C", 0.3355, 0.5046, 0.5947], ["C", 0.5005, 0.8342, 0.5939], ["C", 0.4991, 0.3358, 0.5927], ["C", 0.6659, 0.6705, 0.5944], ["C", 0.8367, 0.0051, 0.5941], ["C", 0.6652, 0.169, 0.5933], ["C", 0.8345, 0.5047, 0.5935], ["C", 0.9972, 0.8332, 0.5939], ["C", 0.0047, 0.3349, 0.594], ["Si", 0.1663, 0.6666, 0.5524], ["Si", 0.3339, 0.9999, 0.5519], ["Si", 0.1659, 0.1656, 0.552], ["Si", 0.3339, 0.5013, 0.5523], ["Si", 0.4999, 0.833, 0.552], ["Si", 0.4996, 0.3338, 0.5512], ["Si", 0.6664, 0.6674, 0.5522], ["Si", 0.8343, 0.0009, 0.552], ["Si", 0.6659, 0.1666, 0.5516], ["Si", 0.8341, 0.5016, 0.5517], ["Si", 0.9991, 0.8331, 0.5521], ["Si", 0.0011, 0.3335, 0.5519], ["C", 0.1667, 0.5, 0.538], ["C", 0.3333, 0.8333, 0.538], ["C", 0.1667, 1.0, 0.538], ["C", 0.3333, 0.3333, 0.538], ["C", 0.5, 0.6667, 0.538], ["C", 0.5, 0.1667, 0.538], ["C", 0.6667, 0.5, 0.538], ["C", 0.8333, 0.8333, 0.538], ["C", 0.6667, 1.0, 0.538], ["C", 0.8333, 0.3333, 0.538], ["C", 0.0, 0.6667, 0.538], ["C", 0.0, 0.1667, 0.538], ["Si", 0.1667, 0.5, 0.496], ["Si", 0.3333, 0.8333, 0.496], ["Si", 0.1667, 1.0, 0.496], ["Si", 0.3333, 0.3333, 0.496], ["Si", 0.5, 0.6667, 0.496], ["Si", 0.5, 0.1667, 0.496], ["Si", 0.6667, 0.5, 0.496], ["Si", 0.8333, 0.8333, 0.496], ["Si", 0.6667, 1.0, 0.496], ["Si", 0.8333, 0.3333, 0.496], ["Si", 0.0, 0.6667, 0.496], ["Si", 0.0, 0.1667, 0.496], ["C", 0.1667, 0.6667, 0.482], ["C", 0.3333, 0.0, 0.482], ["C", 0.1667, 0.1667, 0.482], ["C", 0.3333, 0.5, 0.482], ["C", 0.5, 0.8333, 0.482], ["C", 0.5, 0.3333, 0.482], ["C", 0.6667, 0.6667, 0.482], ["C", 0.8333, 0.0, 0.482], ["C", 0.6667, 0.1667, 0.482], ["C", 0.8333, 0.5, 0.482], ["C", 0.0, 0.8333, 0.482], ["C", 0.0, 0.3333, 0.482], ["Si", 0.1667, 0.6667, 0.4402], ["Si", 0.3333, 0.0, 0.4402], ["Si", 0.1667, 0.1667, 0.4402], ["Si", 0.3333, 0.5, 0.4402], ["Si", 0.5, 0.8333, 0.4402], ["Si", 0.5, 0.3333, 0.4402], ["Si", 0.6667, 0.6667, 0.4402], ["Si", 0.8333, 0.0, 0.4402], ["Si", 0.6667, 0.1667, 0.4402], ["Si", 0.8333, 0.5, 0.4402], ["Si", 0.0, 0.8333, 0.4402], ["Si", 0.0, 0.3333, 0.4402], ["C", 1.0, 0.5, 0.4264], ["C", 0.1667, 0.8333, 0.4264], ["C", 0.0, 0.0, 0.4264], ["C", 0.1667, 0.3333, 0.4264], ["C", 0.3333, 0.6667, 0.4264], ["C", 0.3333, 0.1667, 0.4264], ["C", 0.5, 0.5, 0.4264], ["C", 0.6667, 0.8333, 0.4264], ["C", 0.5, 1.0, 0.4264], ["C", 0.6667, 0.3333, 0.4264], ["C", 0.8333, 0.6667, 0.4264], ["C", 0.8333, 0.1667, 0.4264], ["Si", 1.0, 0.5, 0.3844], ["Si", 0.1667, 0.8333, 0.3844], ["Si", 0.0, 0.0, 0.3844], ["Si", 0.1667, 0.3333, 0.3844], ["Si", 0.3333, 0.6667, 0.3844], ["Si", 0.3333, 0.1667, 0.3844], ["Si", 0.5, 0.5, 0.3844], ["Si", 0.6667, 0.8333, 0.3844], ["Si", 0.5, 1.0, 0.3844], ["Si", 0.6667, 0.3333, 0.3844], ["Si", 0.8333, 0.6667, 0.3844], ["Si", 0.8333, 0.1667, 0.3844], ["C", 0.1667, 0.6667, 0.3704], ["C", 0.3333, 0.0, 0.3704], ["C", 0.1667, 0.1667, 0.3704], ["C", 0.3333, 0.5, 0.3704], ["C", 0.5, 0.8333, 0.3704], ["C", 0.5, 0.3333, 0.3704], ["C", 0.6667, 0.6667, 0.3704], ["C", 0.8333, 0.0, 0.3704], ["C", 0.6667, 0.1667, 0.3704], ["C", 0.8333, 0.5, 0.3704], ["C", 0.0, 0.8333, 0.3704], ["C", 0.0, 0.3333, 0.3704], ["H", 0.1667, 0.6667, 0.3466], ["H", 0.3333, 0.0, 0.3466], ["H", 0.1667, 0.1667, 0.3466], ["H", 0.3333, 0.5, 0.3466], ["H", 0.5, 0.8333, 0.3466], ["H", 0.5, 0.3333, 0.3466], ["H", 0.6667, 0.6667, 0.3466], ["H", 0.8333, 0.0, 0.3466], ["H", 0.6667, 0.1667, 0.3466], ["H", 0.8333, 0.5, 0.3466], ["H", 0.0, 0.8333, 0.3466], ["H", 0.0, 0.3333, 0.3466], ["Si", 0.9948, 0.5063, 0.0013], ["Si", 0.1682, 0.836, 0.9977], ["Si", 0.0006, 0.0023, 0.997], ["Si", 0.1714, 0.3343, 0.0012], ["Si", 0.3268, 0.6633, 0.0016], ["Si", 0.3347, 0.1671, 0.0019], ["Si", 0.5024, 0.5042, 0.0008], ["Si", 0.6638, 0.835, 0.0011], ["Si", 0.5003, 0.002, 0.9997], ["Si", 0.6666, 0.3351, 0.9994], ["Si", 0.8312, 0.6671, 0.0002], ["Si", 0.836, 0.1707, 0.9976], ["C", 0.1642, 0.669, 0.0141], ["C", 0.3343, 0.0006, 0.0138], ["C", 0.1655, 0.1654, 0.014], ["C", 0.3347, 0.5014, 0.0148], ["C", 0.4962, 0.8336, 0.0143], ["C", 0.501, 0.3361, 0.0142], ["C", 0.6666, 0.67, 0.0142], ["C", 0.8342, 0.0028, 0.0123], ["C", 0.6678, 0.168, 0.0127], ["C", 0.8289, 0.5006, 0.0152], ["C", 0.0005, 0.8358, 0.0121], ["C", 0.0024, 0.3377, 0.0124], ["Si", 0.166, 0.6675, 0.056], ["Si", 0.3334, 0.9997, 0.0558], ["Si", 0.1658, 0.1657, 0.0559], ["Si", 0.3336, 0.5002, 0.0564], ["Si", 0.4993, 0.8337, 0.0561], ["Si", 0.5006, 0.334, 0.056], ["Si", 0.6668, 0.6672, 0.0561], ["Si", 0.834, 0.0008, 0.0551], ["Si", 0.667, 0.1668, 0.0553], ["Si", 0.8324, 0.5, 0.0563], ["Si", 0.0004, 0.8342, 0.0549], ["Si", 0.0001, 0.3338, 0.0554], ["C", 0.1667, 0.5, 0.0697], ["C", 0.3333, 0.8333, 0.0697], ["C", 0.1667, 1.0, 0.0697], ["C", 0.3333, 0.3333, 0.0697], ["C", 0.5, 0.6667, 0.0697], ["C", 0.5, 0.1667, 0.0697], ["C", 0.6667, 0.5, 0.0697], ["C", 0.8333, 0.8333, 0.0697], ["C", 0.6667, 1.0, 0.0697], ["C", 0.8333, 0.3333, 0.0697], ["C", 0.0, 0.6667, 0.0697], ["C", 0.0, 0.1667, 0.0697], ["Si", 0.1667, 0.5, 0.1117], ["Si", 0.3333, 0.8333, 0.1117], ["Si", 0.1667, 1.0, 0.1117], ["Si", 0.3333, 0.3333, 0.1117], ["Si", 0.5, 0.6667, 0.1117], ["Si", 0.5, 0.1667, 0.1117], ["Si", 0.6667, 0.5, 0.1117], ["Si", 0.8333, 0.8333, 0.1117], ["Si", 0.6667, 1.0, 0.1117], ["Si", 0.8333, 0.3333, 0.1117], ["Si", 0.0, 0.6667, 0.1117], ["Si", 0.0, 0.1667, 0.1117], ["C", 0.1667, 0.6667, 0.1257], ["C", 0.3333, 0.0, 0.1257], ["C", 0.1667, 0.1667, 0.1257], ["C", 0.3333, 0.5, 0.1257], ["C", 0.5, 0.8333, 0.1257], ["C", 0.5, 0.3333, 0.1257], ["C", 0.6667, 0.6667, 0.1257], ["C", 0.8333, 0.0, 0.1257], ["C", 0.6667, 0.1667, 0.1257], ["C", 0.8333, 0.5, 0.1257], ["C", 0.0, 0.8333, 0.1257], ["C", 0.0, 0.3333, 0.1257], ["Si", 0.1667, 0.6667, 0.1675], ["Si", 0.3333, 0.0, 0.1675], ["Si", 0.1667, 0.1667, 0.1675], ["Si", 0.3333, 0.5, 0.1675], ["Si", 0.5, 0.8333, 0.1675], ["Si", 0.5, 0.3333, 0.1675], ["Si", 0.6667, 0.6667, 0.1675], ["Si", 0.8333, 0.0, 0.1675], ["Si", 0.6667, 0.1667, 0.1675], ["Si", 0.8333, 0.5, 0.1675], ["Si", 0.0, 0.8333, 0.1675], ["Si", 0.0, 0.3333, 0.1675], ["C", 1.0, 0.5, 0.1813], ["C", 0.1667, 0.8333, 0.1813], ["C", 0.0, 0.0, 0.1813], ["C", 0.1667, 0.3333, 0.1813], ["C", 0.3333, 0.6667, 0.1813], ["C", 0.3333, 0.1667, 0.1813], ["C", 0.5, 0.5, 0.1813], ["C", 0.6667, 0.8333, 0.1813], ["C", 0.5, 1.0, 0.1813], ["C", 0.6667, 0.3333, 0.1813], ["C", 0.8333, 0.6667, 0.1813], ["C", 0.8333, 0.1667, 0.1813], ["Si", 1.0, 0.5, 0.2233], ["Si", 0.1667, 0.8333, 0.2233], ["Si", 0.0, 0.0, 0.2233], ["Si", 0.1667, 0.3333, 0.2233], ["Si", 0.3333, 0.6667, 0.2233], ["Si", 0.3333, 0.1667, 0.2233], ["Si", 0.5, 0.5, 0.2233], ["Si", 0.6667, 0.8333, 0.2233], ["Si", 0.5, 1.0, 0.2233], ["Si", 0.6667, 0.3333, 0.2233], ["Si", 0.8333, 0.6667, 0.2233], ["Si", 0.8333, 0.1667, 0.2233], ["C", 0.1667, 0.6667, 0.2373], ["C", 0.3333, 0.0, 0.2373], ["C", 0.1667, 0.1667, 0.2373], ["C", 0.3333, 0.5, 0.2373], ["C", 0.5, 0.8333, 0.2373], ["C", 0.5, 0.3333, 0.2373], ["C", 0.6667, 0.6667, 0.2373], ["C", 0.8333, 0.0, 0.2373], ["C", 0.6667, 0.1667, 0.2373], ["C", 0.8333, 0.5, 0.2373], ["C", 0.0, 0.8333, 0.2373], ["C", 0.0, 0.3333, 0.2373], ["H", 0.1667, 0.6667, 0.2611], ["H", 0.3333, 0.0, 0.2611], ["H", 0.1667, 0.1667, 0.2611], ["H", 0.3333, 0.5, 0.2611], ["H", 0.5, 0.8333, 0.2611], ["H", 0.5, 0.3333, 0.2611], ["H", 0.6667, 0.6667, 0.2611], ["H", 0.8333, 0.0, 0.2611], ["H", 0.6667, 0.1667, 0.2611], ["H", 0.8333, 0.5, 0.2611], ["H", 0.0, 0.8333, 0.2611], ["H", 0.0, 0.3333, 0.2611], ["Pr", 0.2873, 0.0133, 0.9246], ["Pr", 0.8995, 0.8741, 0.8609], ["O", 0.6737, 0.3588, 0.6418], ["O", 0.8399, 0.043, 0.6868], ["Al", 0.4739, 0.8153, 0.9512], ["O", 0.5079, 0.4839, 0.6444], ["O", 0.3003, 0.6843, 0.7044], ["O", 0.9711, 0.1995, 0.8274], ["Al", 0.8167, 0.4947, 0.9448], ["Al", 0.6663, 0.8636, 0.7188], ["Al", 0.5582, 0.1672, 0.8609], ["O", 0.3938, 0.3104, 0.7457], ["Pr", 0.4806, 0.1044, 0.7196], ["Al", 0.2306, 0.3236, 0.8906], ["Al", 0.3891, 0.823, 0.6751], ["O", 0.0078, 0.0124, 0.9607], ["O", 0.677, 0.3458, 0.7423], ["O", 0.2703, 0.32, 0.8537], ["Pr", 0.1543, 0.4761, 0.6789], ["O", 0.0642, 0.1615, 0.7337], ["O", 0.5315, 0.7571, 0.7487], ["O", 0.6376, 0.8255, 0.9648], ["O", 0.4592, 0.0332, 0.7684], ["O", 0.3472, 0.2931, 0.9129], ["Al", 0.3388, 0.6573, 0.7406], ["O", 0.8635, 0.3885, 0.9129], ["O", 0.7711, 0.0218, 0.7436], ["O", 0.0715, 0.6705, 0.8069], ["O", 0.6459, 0.3522, 0.8702], ["O", 0.4996, 0.9873, 0.9623], ["O", 0.6749, 0.3421, 0.9632], ["O", 0.9309, 0.5361, 0.7534], ["Al", 0.8202, 0.4771, 0.883], ["O", 0.9762, 0.4699, 0.6439], ["O", 0.496, 0.498, 0.9637], ["O", 0.6685, 0.5941, 0.7492], ["O", 0.5122, 0.9868, 0.6446], ["O", 0.9449, 0.3334, 0.7133], ["O", 0.4809, 0.5306, 0.7949], ["Al", 0.9061, 0.1514, 0.7189], ["O", 0.2966, 0.3927, 0.6955], ["Pr", 0.9758, 0.0069, 0.7788], ["Al", 0.3366, 0.3988, 0.7735], ["Al", 0.2399, 0.2498, 0.7203], ["O", 0.5589, 0.9084, 0.6952], ["O", 0.0516, 0.954, 0.8234], ["O", 0.742, 0.7749, 0.6988], ["Pr", 0.0895, 0.4382, 0.9329], ["O", 0.4471, 0.1723, 0.833], ["O", 0.2126, 0.2509, 0.7944], ["Pr", 0.7092, 0.1066, 0.9186], ["Pr", 0.4144, 0.705, 0.8685], ["O", 0.0754, 0.97, 0.9004], ["O", 0.6868, 0.1931, 0.688], ["Al", 0.8486, 0.262, 0.8309], ["O", 0.2702, 0.4785, 0.7501], ["O", 0.2637, 0.5041, 0.8962], ["O", 0.4885, 0.0669, 0.8937], ["Al", 0.6827, 0.0404, 0.6675], ["Pr", 0.276, 0.9895, 0.8063], ["Al", 0.8035, 0.3355, 0.6627], ["Al", 0.3532, 0.335, 0.9498], ["O", 0.9114, 0.4291, 0.8495], ["O", 0.3207, 0.9336, 0.6884], ["O", 0.1659, 0.8562, 0.6432], ["O", 0.6859, 0.1202, 0.8466], ["O", 0.7598, 0.5062, 0.8063], ["O", 0.8079, 0.6717, 0.6454], ["Al", 0.9898, 0.043, 0.9229], ["O", 0.216, 0.5059, 0.8211], ["O", 0.2657, 0.1403, 0.6945], ["O", 0.3772, 0.8184, 0.8215], ["O", 0.9944, 0.9813, 0.6459], ["O", 0.6873, 0.8705, 0.644], ["O", 0.3423, 0.1782, 0.9654], ["Al", 0.237, 0.6599, 0.8049], ["O", 0.7798, 0.566, 0.9123], ["O", 0.7914, 0.269, 0.7935], ["O", 0.3324, 0.6848, 0.6459], ["Al", 0.2373, 0.0083, 0.6666], ["O", 0.0568, 0.2213, 0.9079], ["Al", 0.0704, 0.7041, 0.7666], ["O", 0.8112, 0.9468, 0.9084], ["Al", 0.6829, 0.5087, 0.6658], ["O", 0.8229, 0.4858, 0.6876], ["O", 0.1982, 0.338, 0.9647], ["O", 0.8467, 0.1809, 0.9614], ["Al", 0.7758, 0.4098, 0.777], ["O", 0.1845, 0.8468, 0.9621], ["Al", 0.6142, 0.6793, 0.7741], ["Pr", 0.6678, 0.6908, 0.9244], ["O", 0.5987, 0.6629, 0.8687], ["O", 0.5021, 0.815, 0.9137], ["Al", 0.8302, 0.8809, 0.6676], ["O", 0.8134, 0.6482, 0.9644], ["O", 0.7289, 0.8348, 0.7952], ["O", 0.3412, 0.1705, 0.643], ["O", 0.5433, 0.3968, 0.6924], ["Al", 0.3645, 0.3292, 0.6665], ["Al", 0.1583, 0.3186, 0.8249], ["Al", 0.9152, 0.5731, 0.8289], ["O", 0.0899, 0.8744, 0.7644], ["Al", 0.8474, 0.4228, 0.7212], ["O", 0.2412, 0.7064, 0.7661], ["Al", 0.5725, 0.4358, 0.7306], ["Pr", 0.6205, 0.9959, 0.7912], ["O", 0.8858, 0.6484, 0.8602], ["Pr", 0.5317, 0.4389, 0.84], ["O", 0.8166, 0.1863, 0.6426], ["O", 0.9776, 0.5208, 0.9653], ["O", 0.2031, 0.3335, 0.6436], ["O", 0.3232, 0.6608, 0.9648]]}, "structure_after_r2scan": {"lattice_angstrom": [[9.228, 5.328, 0.0], [-9.228, 5.328, 0.0], [0.0, 0.0, 45.095]], "sites_fractional": [["Si", 0.9968, 0.496, 0.6083], ["Si", 0.1632, 0.8357, 0.608], ["Si", 0.9975, 0.9972, 0.609], ["Si", 0.1741, 0.3337, 0.6072], ["Si", 0.3332, 0.6694, 0.6089], ["Si", 0.3337, 0.1653, 0.6075], ["Si", 0.502, 0.5029, 0.6073], ["Si", 0.6678, 0.8389, 0.6076], ["Si", 0.503, 0.9984, 0.6087], ["Si", 0.6653, 0.3376, 0.6058], ["Si", 0.8319, 0.6701, 0.6084], ["Si", 0.8338, 0.1701, 0.6068], ["C", 0.1643, 0.6665, 0.5955], ["C", 0.3358, 1.0, 0.5946], ["C", 0.1662, 0.1632, 0.5942], ["C", 0.3362, 0.5046, 0.5939], ["C", 0.4994, 0.8329, 0.5938], ["C", 0.4976, 0.3339, 0.5933], ["C", 0.6668, 0.6701, 0.5941], ["C", 0.8346, 0.0036, 0.5937], ["C", 0.6657, 0.169, 0.5937], ["C", 0.8342, 0.5036, 0.5939], ["C", 0.9971, 0.8328, 0.5936], ["C", 0.004, 0.3337, 0.5941], ["Si", 0.1659, 0.6663, 0.5526], ["Si", 0.3341, 0.0001, 0.5523], ["Si", 0.1659, 0.1652, 0.5521], ["Si", 0.3342, 0.5015, 0.552], ["Si", 0.4996, 0.8328, 0.552], ["Si", 0.4991, 0.333, 0.5516], ["Si", 0.6665, 0.6674, 0.5521], ["Si", 0.8339, 0.0008, 0.552], ["Si", 0.6658, 0.1666, 0.5518], ["Si", 0.8342, 0.5015, 0.5519], ["Si", 0.999, 0.8328, 0.552], ["Si", 0.0009, 0.3332, 0.552], ["C", 0.1667, 0.5, 0.538], ["C", 0.3333, 0.8333, 0.538], ["C", 0.1667, 1.0, 0.538], ["C", 0.3333, 0.3333, 0.538], ["C", 0.5, 0.6667, 0.538], ["C", 0.5, 0.1667, 0.538], ["C", 0.6667, 0.5, 0.538], ["C", 0.8333, 0.8333, 0.538], ["C", 0.6667, 1.0, 0.538], ["C", 0.8333, 0.3333, 0.538], ["C", 0.0, 0.6667, 0.538], ["C", 0.0, 0.1667, 0.538], ["Si", 0.1667, 0.5, 0.496], ["Si", 0.3333, 0.8333, 0.496], ["Si", 0.1667, 1.0, 0.496], ["Si", 0.3333, 0.3333, 0.496], ["Si", 0.5, 0.6667, 0.496], ["Si", 0.5, 0.1667, 0.496], ["Si", 0.6667, 0.5, 0.496], ["Si", 0.8333, 0.8333, 0.496], ["Si", 0.6667, 1.0, 0.496], ["Si", 0.8333, 0.3333, 0.496], ["Si", 0.0, 0.6667, 0.496], ["Si", 0.0, 0.1667, 0.496], ["C", 0.1667, 0.6667, 0.482], ["C", 0.3333, 0.0, 0.482], ["C", 0.1667, 0.1667, 0.482], ["C", 0.3333, 0.5, 0.482], ["C", 0.5, 0.8333, 0.482], ["C", 0.5, 0.3333, 0.482], ["C", 0.6667, 0.6667, 0.482], ["C", 0.8333, 0.0, 0.482], ["C", 0.6667, 0.1667, 0.482], ["C", 0.8333, 0.5, 0.482], ["C", 0.0, 0.8333, 0.482], ["C", 0.0, 0.3333, 0.482], ["Si", 0.1667, 0.6667, 0.4402], ["Si", 0.3333, 0.0, 0.4402], ["Si", 0.1667, 0.1667, 0.4402], ["Si", 0.3333, 0.5, 0.4402], ["Si", 0.5, 0.8333, 0.4402], ["Si", 0.5, 0.3333, 0.4402], ["Si", 0.6667, 0.6667, 0.4402], ["Si", 0.8333, 0.0, 0.4402], ["Si", 0.6667, 0.1667, 0.4402], ["Si", 0.8333, 0.5, 0.4402], ["Si", 0.0, 0.8333, 0.4402], ["Si", 0.0, 0.3333, 0.4402], ["C", 1.0, 0.5, 0.4264], ["C", 0.1667, 0.8333, 0.4264], ["C", 0.0, 0.0, 0.4264], ["C", 0.1667, 0.3333, 0.4264], ["C", 0.3333, 0.6667, 0.4264], ["C", 0.3333, 0.1667, 0.4264], ["C", 0.5, 0.5, 0.4264], ["C", 0.6667, 0.8333, 0.4264], ["C", 0.5, 1.0, 0.4264], ["C", 0.6667, 0.3333, 0.4264], ["C", 0.8333, 0.6667, 0.4264], ["C", 0.8333, 0.1667, 0.4264], ["Si", 1.0, 0.5, 0.3844], ["Si", 0.1667, 0.8333, 0.3844], ["Si", 0.0, 0.0, 0.3844], ["Si", 0.1667, 0.3333, 0.3844], ["Si", 0.3333, 0.6667, 0.3844], ["Si", 0.3333, 0.1667, 0.3844], ["Si", 0.5, 0.5, 0.3844], ["Si", 0.6667, 0.8333, 0.3844], ["Si", 0.5, 1.0, 0.3844], ["Si", 0.6667, 0.3333, 0.3844], ["Si", 0.8333, 0.6667, 0.3844], ["Si", 0.8333, 0.1667, 0.3844], ["C", 0.1667, 0.6667, 0.3704], ["C", 0.3333, 0.0, 0.3704], ["C", 0.1667, 0.1667, 0.3704], ["C", 0.3333, 0.5, 0.3704], ["C", 0.5, 0.8333, 0.3704], ["C", 0.5, 0.3333, 0.3704], ["C", 0.6667, 0.6667, 0.3704], ["C", 0.8333, 0.0, 0.3704], ["C", 0.6667, 0.1667, 0.3704], ["C", 0.8333, 0.5, 0.3704], ["C", 0.0, 0.8333, 0.3704], ["C", 0.0, 0.3333, 0.3704], ["H", 0.1667, 0.6667, 0.3466], ["H", 0.3333, 0.0, 0.3466], ["H", 0.1667, 0.1667, 0.3466], ["H", 0.3333, 0.5, 0.3466], ["H", 0.5, 0.8333, 0.3466], ["H", 0.5, 0.3333, 0.3466], ["H", 0.6667, 0.6667, 0.3466], ["H", 0.8333, 0.0, 0.3466], ["H", 0.6667, 0.1667, 0.3466], ["H", 0.8333, 0.5, 0.3466], ["H", 0.0, 0.8333, 0.3466], ["H", 0.0, 0.3333, 0.3466], ["Si", 0.9949, 0.5041, 0.0009], ["Si", 0.1686, 0.8344, 0.9975], ["Si", 0.0001, 0.9988, 0.9975], ["Si", 0.1709, 0.331, 0.0016], ["Si", 0.3257, 0.6599, 0.0013], ["Si", 0.3345, 0.1647, 0.0024], ["Si", 0.5015, 0.5012, 0.0008], ["Si", 0.6635, 0.8317, 0.0005], ["Si", 0.5003, 0.9983, 0.9992], ["Si", 0.6654, 0.3324, 0.9996], ["Si", 0.8308, 0.6647, 0.9999], ["Si", 0.8356, 0.1679, 0.9974], ["C", 0.1639, 0.6668, 0.0139], ["C", 0.3351, 0.9986, 0.0137], ["C", 0.165, 0.1625, 0.0144], ["C", 0.3341, 0.499, 0.0149], ["C", 0.4961, 0.8306, 0.0139], ["C", 0.5006, 0.3341, 0.0145], ["C", 0.6663, 0.6676, 0.014], ["C", 0.8331, 0.9998, 0.0122], ["C", 0.6672, 0.1651, 0.0124], ["C", 0.8293, 0.4988, 0.015], ["C", 0.0001, 0.8328, 0.0122], ["C", 0.002, 0.3355, 0.0123], ["Si", 0.1659, 0.6671, 0.0557], ["Si", 0.3337, 0.9992, 0.0557], ["Si", 0.1657, 0.1652, 0.056], ["Si", 0.3336, 0.4999, 0.0563], ["Si", 0.4991, 0.8331, 0.0558], ["Si", 0.5006, 0.3338, 0.0561], ["Si", 0.6666, 0.6667, 0.0559], ["Si", 0.8335, 1.0, 0.0549], ["Si", 0.6667, 0.166, 0.0551], ["Si", 0.8325, 0.4998, 0.0561], ["Si", 0.0002, 0.8333, 0.0548], ["Si", 0.0002, 0.3336, 0.0553], ["C", 0.1667, 0.5, 0.0697], ["C", 0.3333, 0.8333, 0.0697], ["C", 0.1667, 1.0, 0.0697], ["C", 0.3333, 0.3333, 0.0697], ["C", 0.5, 0.6667, 0.0697], ["C", 0.5, 0.1667, 0.0697], ["C", 0.6667, 0.5, 0.0697], ["C", 0.8333, 0.8333, 0.0697], ["C", 0.6667, 1.0, 0.0697], ["C", 0.8333, 0.3333, 0.0697], ["C", 0.0, 0.6667, 0.0697], ["C", 0.0, 0.1667, 0.0697], ["Si", 0.1667, 0.5, 0.1117], ["Si", 0.3333, 0.8333, 0.1117], ["Si", 0.1667, 1.0, 0.1117], ["Si", 0.3333, 0.3333, 0.1117], ["Si", 0.5, 0.6667, 0.1117], ["Si", 0.5, 0.1667, 0.1117], ["Si", 0.6667, 0.5, 0.1117], ["Si", 0.8333, 0.8333, 0.1117], ["Si", 0.6667, 1.0, 0.1117], ["Si", 0.8333, 0.3333, 0.1117], ["Si", 0.0, 0.6667, 0.1117], ["Si", 0.0, 0.1667, 0.1117], ["C", 0.1667, 0.6667, 0.1257], ["C", 0.3333, 0.0, 0.1257], ["C", 0.1667, 0.1667, 0.1257], ["C", 0.3333, 0.5, 0.1257], ["C", 0.5, 0.8333, 0.1257], ["C", 0.5, 0.3333, 0.1257], ["C", 0.6667, 0.6667, 0.1257], ["C", 0.8333, 0.0, 0.1257], ["C", 0.6667, 0.1667, 0.1257], ["C", 0.8333, 0.5, 0.1257], ["C", 0.0, 0.8333, 0.1257], ["C", 0.0, 0.3333, 0.1257], ["Si", 0.1667, 0.6667, 0.1675], ["Si", 0.3333, 0.0, 0.1675], ["Si", 0.1667, 0.1667, 0.1675], ["Si", 0.3333, 0.5, 0.1675], ["Si", 0.5, 0.8333, 0.1675], ["Si", 0.5, 0.3333, 0.1675], ["Si", 0.6667, 0.6667, 0.1675], ["Si", 0.8333, 0.0, 0.1675], ["Si", 0.6667, 0.1667, 0.1675], ["Si", 0.8333, 0.5, 0.1675], ["Si", 0.0, 0.8333, 0.1675], ["Si", 0.0, 0.3333, 0.1675], ["C", 1.0, 0.5, 0.1813], ["C", 0.1667, 0.8333, 0.1813], ["C", 0.0, 0.0, 0.1813], ["C", 0.1667, 0.3333, 0.1813], ["C", 0.3333, 0.6667, 0.1813], ["C", 0.3333, 0.1667, 0.1813], ["C", 0.5, 0.5, 0.1813], ["C", 0.6667, 0.8333, 0.1813], ["C", 0.5, 1.0, 0.1813], ["C", 0.6667, 0.3333, 0.1813], ["C", 0.8333, 0.6667, 0.1813], ["C", 0.8333, 0.1667, 0.1813], ["Si", 1.0, 0.5, 0.2233], ["Si", 0.1667, 0.8333, 0.2233], ["Si", 0.0, 0.0, 0.2233], ["Si", 0.1667, 0.3333, 0.2233], ["Si", 0.3333, 0.6667, 0.2233], ["Si", 0.3333, 0.1667, 0.2233], ["Si", 0.5, 0.5, 0.2233], ["Si", 0.6667, 0.8333, 0.2233], ["Si", 0.5, 1.0, 0.2233], ["Si", 0.6667, 0.3333, 0.2233], ["Si", 0.8333, 0.6667, 0.2233], ["Si", 0.8333, 0.1667, 0.2233], ["C", 0.1667, 0.6667, 0.2373], ["C", 0.3333, 0.0, 0.2373], ["C", 0.1667, 0.1667, 0.2373], ["C", 0.3333, 0.5, 0.2373], ["C", 0.5, 0.8333, 0.2373], ["C", 0.5, 0.3333, 0.2373], ["C", 0.6667, 0.6667, 0.2373], ["C", 0.8333, 0.0, 0.2373], ["C", 0.6667, 0.1667, 0.2373], ["C", 0.8333, 0.5, 0.2373], ["C", 0.0, 0.8333, 0.2373], ["C", 0.0, 0.3333, 0.2373], ["H", 0.1667, 0.6667, 0.2611], ["H", 0.3333, 0.0, 0.2611], ["H", 0.1667, 0.1667, 0.2611], ["H", 0.3333, 0.5, 0.2611], ["H", 0.5, 0.8333, 0.2611], ["H", 0.5, 0.3333, 0.2611], ["H", 0.6667, 0.6667, 0.2611], ["H", 0.8333, 0.0, 0.2611], ["H", 0.6667, 0.1667, 0.2611], ["H", 0.8333, 0.5, 0.2611], ["H", 0.0, 0.8333, 0.2611], ["H", 0.0, 0.3333, 0.2611], ["Pr", 0.3045, 0.0193, 0.9259], ["Pr", 0.917, 0.846, 0.8632], ["O", 0.6739, 0.3587, 0.6424], ["O", 0.8334, 0.0188, 0.6885], ["Al", 0.4711, 0.8044, 0.9503], ["O", 0.5115, 0.4903, 0.644], ["O", 0.3101, 0.6596, 0.7043], ["O", 0.9692, 0.1722, 0.8242], ["Al", 0.8147, 0.4885, 0.9455], ["Al", 0.6719, 0.8487, 0.718], ["Al", 0.5604, 0.1454, 0.8608], ["O", 0.3962, 0.2906, 0.7454], ["Pr", 0.4751, 0.0787, 0.7202], ["Al", 0.2209, 0.3033, 0.8912], ["Al", 0.3937, 0.8006, 0.6759], ["O", 0.007, 0.0062, 0.9614], ["O", 0.6712, 0.3216, 0.742], ["O", 0.2623, 0.2938, 0.8547], ["Pr", 0.1488, 0.4594, 0.6789], ["O", 0.0637, 0.1368, 0.7357], ["O", 0.537, 0.7404, 0.7491], ["O", 0.637, 0.8189, 0.964], ["O", 0.4563, 0.0059, 0.7683], ["O", 0.3426, 0.2808, 0.9137], ["Al", 0.3442, 0.6377, 0.741], ["O", 0.8546, 0.3604, 0.9125], ["O", 0.7726, 0.0029, 0.7445], ["O", 0.0714, 0.6417, 0.8068], ["O", 0.6469, 0.3326, 0.8688], ["O", 0.5006, 0.9795, 0.9614], ["O", 0.6714, 0.3394, 0.9636], ["O", 0.927, 0.5074, 0.7534], ["Al", 0.8179, 0.4539, 0.8834], ["O", 0.9754, 0.4642, 0.6444], ["O", 0.4936, 0.4933, 0.9635], ["O", 0.6723, 0.5746, 0.7489], ["O", 0.5178, 0.9854, 0.6448], ["O", 0.9487, 0.3142, 0.7131], ["O", 0.4871, 0.51, 0.7951], ["Al", 0.9102, 0.132, 0.72], ["O", 0.2726, 0.348, 0.6947], ["Pr", 0.9813, 0.9866, 0.7807], ["Al", 0.3418, 0.3777, 0.7736], ["Al", 0.2371, 0.2166, 0.7208], ["O", 0.5612, 0.8963, 0.6958], ["O", 0.063, 0.9354, 0.8249], ["O", 0.7314, 0.7468, 0.6965], ["Pr", 0.0742, 0.4109, 0.9338], ["O", 0.4398, 0.1421, 0.8342], ["O", 0.2214, 0.2304, 0.795], ["Pr", 0.7145, 0.0834, 0.918], ["Pr", 0.4062, 0.6739, 0.868], ["O", 0.0872, 0.9567, 0.9018], ["O", 0.6892, 0.1851, 0.6888], ["Al", 0.846, 0.2335, 0.8297], ["O", 0.277, 0.4612, 0.7513], ["O", 0.2479, 0.4812, 0.8968], ["O", 0.4996, 0.0559, 0.895], ["Al", 0.6847, 0.0308, 0.6679], ["Pr", 0.2782, 0.9532, 0.8061], ["Al", 0.7992, 0.3273, 0.6626], ["Al", 0.3502, 0.3291, 0.9502], ["O", 0.9106, 0.3976, 0.8489], ["O", 0.3211, 0.9052, 0.6876], ["O", 0.1589, 0.8546, 0.6432], ["O", 0.6838, 0.0931, 0.8459], ["O", 0.7587, 0.4803, 0.8068], ["O", 0.8113, 0.6737, 0.6455], ["Al", 0.9916, 0.0213, 0.9233], ["O", 0.2194, 0.4813, 0.8217], ["O", 0.2642, 0.0937, 0.7008], ["O", 0.3756, 0.7899, 0.8216], ["O", 0.9839, 0.978, 0.645], ["O", 0.6831, 0.8629, 0.6439], ["O", 0.3438, 0.1761, 0.9661], ["Al", 0.2363, 0.631, 0.8042], ["O", 0.7825, 0.5519, 0.9118], ["O", 0.7831, 0.2396, 0.7928], ["O", 0.3299, 0.6729, 0.6457], ["Al", 0.2473, 0.9951, 0.6683], ["O", 0.0475, 0.1973, 0.9084], ["Al", 0.0663, 0.6764, 0.7667], ["O", 0.8145, 0.9193, 0.9082], ["Al", 0.6892, 0.5136, 0.6675], ["O", 0.8215, 0.4749, 0.6888], ["O", 0.1966, 0.3313, 0.9652], ["O", 0.8485, 0.1779, 0.9612], ["Al", 0.7706, 0.384, 0.7769], ["O", 0.1884, 0.8471, 0.962], ["Al", 0.6198, 0.6595, 0.7742], ["Pr", 0.6592, 0.6714, 0.9243], ["O", 0.5823, 0.6186, 0.8702], ["O", 0.5006, 0.7956, 0.9129], ["Al", 0.8245, 0.8589, 0.6658], ["O", 0.8116, 0.6438, 0.964], ["O", 0.7355, 0.8155, 0.795], ["O", 0.3367, 0.1677, 0.6453], ["O", 0.5401, 0.3952, 0.6917], ["Al", 0.3724, 0.3389, 0.6648], ["Al", 0.157, 0.2928, 0.8246], ["Al", 0.9154, 0.542, 0.8289], ["O", 0.0874, 0.8481, 0.7659], ["Al", 0.8405, 0.3939, 0.7208], ["O", 0.2402, 0.6829, 0.7657], ["Al", 0.5726, 0.4174, 0.7302], ["Pr", 0.6242, 0.9719, 0.7908], ["O", 0.9037, 0.6249, 0.8609], ["Pr", 0.5166, 0.4029, 0.8395], ["O", 0.8182, 0.1797, 0.6433], ["O", 0.9772, 0.5152, 0.9646], ["O", 0.2087, 0.3407, 0.6426], ["O", 0.3205, 0.6534, 0.9646]]}, "definitions": "The barrier for holes is the channel's valence edge less the insulator's, and that for electrons is the insulator's conduction edge less the channel's. By our own rule, the glass's valence edge passes over one filled level for every 20 anions, which in oxides usually puts it 0.2 to 0.7 eV under the highest, and with nitrogen can put it further. Its conduction edge passes over up to as many empty levels that are spread over fewer than ten atoms.", "run_times": ["r²SCAN and HSE06 on the channel's crystal in our DFT code (8 atoms): 8 s on 16 vCPUs (Intel Xeon).", "melt, quench and vibrations of the glass with PET-MAD, 6 runs (110 atoms): 1,862 to 3,387 s each on 4 vCPUs (AMD EPYC).", "r²SCAN relaxation of the glass in our DFT code, 6 runs (110 atoms): 155 to 462 s each on 16 vCPUs (AMD EPYC, Intel Xeon).", "levels of the glass in our DFT code, once with HSE06 and twice with dielectric-dependent PBE0, 6 runs (110 atoms): 169 to 486 s each on 16 vCPUs (AMD EPYC, Intel Xeon).", "melt and quench of the insulator on the channel with PET-MAD, 10 runs (280 atoms): 655 to 1,604 s each on 16 vCPUs (AMD EPYC, Intel Xeon).", "r²SCAN relaxation of the stack in our DFT code, 10 runs (376 atoms): 203 to 529 s each on 16 vCPUs (Intel Xeon)."]}